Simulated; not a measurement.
{"formula": "La4Ir", "space_group": "I4_1/amd", "property": "relaxed structure and formation energy", "method": {"name": "r²SCAN", "program": "dft", "known_error": "On alloys and other crystals with few anions or none in our tests, it missed measured formation enthalpies by 0.05 eV per atom and volumes by 1.5% on average. Its competing phases and elements may have used any of our builds. Put on one zero, their energies agreed within 0.13 meV per atom in nine of ten, but about one magnetic run in fifty ended in another state."}, "notes": ["A learned potential took the relaxation's first steps, and DFT finished it. No distortion of lower symmetry was looked for, except any that an order of spins or orbitals brings, so the crystal may be unstable against one.", "The values with spin–orbit coupling rest on a further run, with no atom moved and the spins started along c. All the others leave it out.", "The hull is built from a list of measured and predicted phases of these elements, in the same method. Most of those were relaxed by a learned potential and then loosely by DFT, which in a few left the potential's cell as it was.", "In our tests the cohesive energies of 22 transition metals missed by 0.4 eV per atom on average, and a compound carries its elements' errors in proportion.", "The states at the Fermi level are averaged over about 0.1 eV.", "The formation energy is relative to double hcp La and fcc Ir.", "Our list of phases has no other structure of this formula, so none was compared."], "caution": "Some of these results are doubtful; see the notes after them.", "values": {"formation_energy_eV_per_atom": -0.438, "energy_above_hull_meV_per_atom": 0, "cohesive_energy_eV_per_atom": 5.01, "band_gap_eV": 0.0, "states_at_fermi_level_per_eV_per_atom": 0.94, "unenhanced_sommerfeld_coefficient_mJ_per_K2_per_mol_of_atoms": 2.23, "density_g_per_cm3": 7.04, "volume_Å3_per_atom": 35.26, "magnetic_order": "ferromagnetic", "kind_of_order_is_decided_in_this_method": false, "net_moment_μB_per_formula_unit": 0.79, "formation_energy_with_spin_orbit_eV_per_atom": -0.429, "band_gap_with_spin_orbit_eV": 0.0, "states_at_fermi_level_with_spin_orbit_per_eV_per_atom": 0.94, "dimensions_of_bonding": 3, "is_polar": false, "nearest_neighbours_Å": {"La–Ir": 2.77}, "neighbours": {"La": "2 Ir at 2.77 and 3.44 Å and 8 La (1 at 3.63, 1 at 3.75 and 6 at 3.90 Å)", "Ir": "8 La (4 at 2.77 and 4 at 3.44 Å)"}, "lowest_mixture_of_other_formulas": [{"formula": "La3Ir", "space_group": "Pnma", "share_of_atoms": 0.8, "formation_energy_eV_per_atom": -0.535, "structure_is_from": "the Materials Project"}, {"formula": "La", "share_of_atoms": 0.2}], "energy_above_that_mixture_meV_per_atom": -10}, "structure": {"origin_choice": 2, "cell": {"a": 8.964, "c": 8.776}, "sites": [["La", "16h", 0, 0.0476, 0.2079], ["Ir", "4a", 0, 0.75, 0.125]], "relaxed_in": "r²SCAN", "before_relaxation": {"source": "a calculated one, made by putting other elements into a structure from the Materials Project or the Crystallography Open Database and relaxing it with the learned potential PET-OMat", "space_group": "I4_1/amd", "origin_choice": 2, "cell": {"a": 8.978, "c": 8.688}, "sites": [["La", "16h", 0, 0.0479, 0.2092], ["Ir", "4a", 0, 0.75, 0.125]]}}, "notes_on_the_results": {"notes": ["The magnetic order is undecided, since a rougher run with opposed spins, which are slight within the atomic spheres, ended near or below parallel spins and wasn't followed up. DFT often gives a metal weak moments that the real one lacks, so this one's may not be real."]}, "run_times": {"relaxation_and_ground_state": ["The learned potential PET-MAD, first guess at the structure, which DFT may not use (10 atoms): 14 s on 4 vCPUs (AMD EPYC).", "r²SCAN single point, 8 runs (10 atoms): from 15 s (5×5×5 k-mesh, light settings) to 82 s (5×5×5 k-mesh, spin-polarised, light settings) on 4 vCPUs, summing to 6.6 min.", "r²SCAN single point (10 atoms, 5×5×5 k-mesh, spin-polarised, light settings): 51 s on 16 vCPUs (AMD EPYC).", "r²SCAN relaxation, 4 runs (10 atoms): from 10 s (5×5×5 k-mesh, 4 steps) to 32 s (256 k-points, spin-polarised, 4 steps) on 16 vCPUs (AMD EPYC), summing to 65 s.", "r²SCAN single point with band energies (10 atoms, 256 k-points, bands at 66 k-points, spin-polarised): 38 s on 16 vCPUs (AMD EPYC).", "r²SCAN single point with density of states (10 atoms, 4×4×4 k-mesh, 8×8×8 k-mesh for the density of states, spin-polarised): 20 s on 16 vCPUs (AMD EPYC).", "r²SCAN+SOC single point with density of states (10 atoms, 4×4×4 k-mesh, 8×8×8 k-mesh for the density of states): 76 s on 16 vCPUs (AMD EPYC).", "Together these used 94 vCPU-minutes."]}}